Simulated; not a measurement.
{"formula": "LaOs4Sb12", "space_group": "Im-3", "property": "sound speeds, the Debye temperature, and rough estimates of the thermal conductivity", "method": {"name": "Christoffel's equation for sound, starting from the crystal as relaxed in RPBE", "program": "dft", "run_in": "RPBE", "by_quantity": ["Debye temperature, longitudinal speed of sound, transverse speed of sound: RPBE, from the elastic constants"], "in_general": "The elastic constants, from strained cells in the ground state's own method, give the speeds and the Debye temperature. Cahill's model gives the conductivity of a glass, and Slack's formula a rough one for the crystal, with no scattering calculated and the anharmonicity guessed from Poisson's ratio. In our test on 51 measured crystals, with r²SCAN's elastic constants, Slack's was typically off by a factor of 2.6, either way. The ground state's own program gives the stresses. Our own scripts fit the elastic constants to them, and apply the published formulas."}, "values": {"longitudinal_sound_speed_of_a_polycrystal_in_km/s": 4.21, "shear_sound_speed_of_a_polycrystal_in_km/s": 2.38, "Debye_mean_of_the_sound_speeds_in_km/s": 2.62, "highest_sound_speed_in_any_direction_in_km/s": 4.56, "lowest_sound_speed_in_any_direction_in_km/s": 2.12, "acoustic_impedance_of_a_polycrystal_in_MRayl": 38.7, "Debye_temperature_from_the_elastic_constants_in_K": 267, "least_lattice_thermal_conductivity_at_300_K_by_Cahill's_model_in_W/(m_K)": 0.55, "lattice_thermal_conductivity_at_300_K_by_Slack's_formula_in_W/(m_K)": null}, "structure": {"cell": {"a": 9.485}, "sites": [["La", "2a", 0, 0, 0], ["Os", "8c", 0.25, 0.25, 0.25], ["Sb", "24g", 0, 0.1573, 0.3393]], "relaxed_in": "RPBE", "starting_structure": "a calculated one from the Materials Project"}, "notes_on_the_results": {"notes": ["Sound, from the elastic constants by the DFT code's RPBE: in a polycrystal 4.21 km/s lengthwise and 2.38 in shear, from a bulk modulus of 93.7 GPa, a shear modulus of 51.9 GPa and a density of 9.19 g/cm³. Its acoustic impedance is 38.7 MRayl.", "The three waves' speeds in km/s are 4.56, 2.12 and 2.12 along a. Over all directions they range from 2.12 to 4.56.", "Debye temperature: 267 K, from a mean speed of 2.62 km/s, which is over the single crystal's directions and weights the slowest waves most.", "Cahill's model gives 0.55 W/(m K) at 300 K for the conductivity that its lattice would have as a glass, which is roughly the least that it could have.", "In RPBE it is a metal, whose electrons carry and scatter heat, so Slack's estimate is left out."]}, "run_times": {"this_calculation": ["RPBE relaxation in a fixed cell for the elastic constants, 2 runs (17 atoms, 9×9×9 k-mesh, 5 steps): 6.7 to 8.9 min each on 16 vCPUs (Intel Xeon)."]}}